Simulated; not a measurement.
{"formula": "Sr5Mg4In", "space_group": "P4/mmm", "property": "orbital make-up of the electronic states", "method": {"name": "r²SCAN, with Löwdin's projections of the states", "program": "our DFT code", "known_error": "In our tests on 61 crystals, our DFT code and VASP agreed within 0.05 eV on a centre and 1 point on a share nine times in ten, but another choice of orbitals often changes a share by 10 to 60% of itself, and typically moves a centre by 0.1 eV, or by 0.3 for an early metal's d and 0.7 for a metal's p."}, "notes": ["Our DFT code projects the states on free atoms' orbitals, made orthogonal by Löwdin's method, and our own script averages over energy, so counts and shares are approximate.", "A shell's centre is the mean energy of the middle 80% of its filled states, over all its element's atoms, and its marks are the means around their 10% and 90% points. Its count includes its share of the bonds, so a formally empty shell has one too.", "Energies are from the Fermi level, and states are counted down to −17 eV. A shell may have gaps between its marks, so its centre is a mean and needn't be a level. Weight in a distant band can pull a mark far out, and the centre too.", "Densities of states are of both spins, and are converged to about 5%, except beside narrow peaks and in dips. Those at the Fermi level are averaged over about 0.1 eV, so beside a steep edge they take in its tail.", "The rest of the states lies in shells that aren't named, such as most elements' outer s, or in no orbital, as between the atoms. Most metals' empty p shells aren't projected on, so their neighbours' counts and shares take in part of that weight.", "The empty d shell of Sr is projected on for the shares, and not for the counts.", "The d shell of Sr is wide enough to take in part of the neighbours' states, so its weight at the Fermi level can be too high.", "These states are calculated without spin–orbit coupling, which would split In 5p."], "values": {"filled_shells": {"In 5s": {"electrons_per_atom": 1.7, "centre_eV": -5.05, "lower_mark_eV": -6.0, "upper_mark_eV": -2.6}, "In 5p": {"electrons_per_atom": 3.0, "centre_eV": -1.1, "lower_mark_eV": -2.8, "upper_mark_eV": -0.3}}, "states_at_the_fermi_level_per_eV_per_atom": 0.82, "mean_states_per_eV_per_atom_in_ranges_from_the_fermi_level": {"−1.5 to 0 eV": 0.65, "−0.3 to 0 eV": 0.77, "0 to 0.3 eV": 0.75, "0 to 1.5 eV": 0.63}, "shares_at_the_fermi_level_percent": {"Sr 4d": 56, "In 5p": 9, "the rest": 34}, "states_at_the_fermi_level_per_eV_per_atom_of_its_element": {"Sr 4d": 0.92, "In 5s": 0.028, "In 5p": 0.77}}, "structure": {"cell": {"a": 4.14, "c": 21.092}, "sites": [["Sr", "1a", 0, 0, 0], ["Sr", "2g", 0, 0, 0.2038], ["Sr", "2g", 0, 0, 0.4072], ["Mg", "2h", 0.5, 0.5, 0.1012], ["Mg", "2h", 0.5, 0.5, 0.3049], ["In", "1d", 0.5, 0.5, 0.5]], "relaxed_in": "r²SCAN", "starting_structure": "a calculated one from the Alexandria database"}, "ground_state": {"method": "r²SCAN", "program": "our DFT code", "energy_above_hull_meV_per_atom": 54, "magnetic_order": "none"}, "notes_on_the_results": {"notes": ["Within 1.5 eV of the Fermi level the density of states, per eV and atom and averaged over about 0.1 eV, is highest (0.95) at −0.40 eV. Within 1.5 eV of the Fermi level it is lowest (0.38) at the lower end of that range."]}, "run_times": {"this_property": ["Our DFT code, r²SCAN single point with density of states, 2 runs (10 atoms, 243 k-points, 1,024-point k-mesh for the density of states): 21 to 24 s each on 16 vCPUs (AMD EPYC).", "Of these, the runs added for the analysis of the shells (methods run: r²SCAN) used 5.6 vCPU-minutes.", "Of these, the runs added for the analysis of the Fermi level (methods run: r²SCAN) used 6.4 vCPU-minutes.", "A calculation may also rest on runs that weren't added for it."]}}